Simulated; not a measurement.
{"formula": "CaBiO3", "space_group": "P2_1/c", "property": "surface energy and band edges", "of": {"face": "(0 1 0)", "termination": "O, with O at 0.17 Å and CaO at 0.88 Å beneath it as cut"}, "method": {"name": "r²SCAN on a slab, with HSE06 for the band edges that are marked so", "program": "dft", "known_error": "In our tests on ten faces, ionisation energies were on average 0.4 eV off in HSE06 and 0.8 in r²SCAN, and up to 1.1 and 1.7 too low (MgO), and seven faces' affinities 0.3 and 0.4 eV off on average, and up to 0.9 and 1.2; the surface energy is untested."}, "notes": ["The cut breaks 12.6 Ca–O (2.41 to 2.79 Å) and 8.4 Bi–O (2.13 to 2.29 Å) bonds per nm², for the two new faces together.", "The slab is bare and stoichiometric. A learned potential (PET-OMat) chose its cut and starting positions, from which r²SCAN relaxed it, with its middle held. A reconstruction may have been missed.", "The remaining notes are on the crystal's structure and ground state.", "With spin–orbit coupling a gap in r²SCAN is usually too narrow, so it needn't be nearer the real one than the gap without."], "structure": {"cell": {"a": 5.744, "b": 6.015, "c": 10.08, "beta": 124.4}, "sites": [["Ca", "4e", 0.2279, 0.0565, 0.7443], ["Bi", "2a", 0, 0, 0], ["Bi", "2d", 0.5, 0, 0.5], ["O", "4e", 0.1396, 0.1805, 0.4396], ["O", "4e", 0.2457, 0.7087, 0.4212], ["O", "4e", 0.397, 0.0693, 0.265]], "relaxed_in": "r²SCAN", "starting_structure": "a calculated one from the Materials Project", "slab": {"atoms": 60, "thickness_A": 18.0, "surface_cell": {"a": 5.74, "b": 8.32, "gamma": 90.3}}}, "values": {"surface_energy_J_per_m2": 0.76, "ionisation_energy_eV": 4.97, "electron_affinity_eV": 3.93, "ionisation_energy_hse06_eV": 5.25, "electron_affinity_hse06_eV": 3.67, "gap_at_face_eV": 1.03, "tensile_surface_stress_averaged_over_directions_N_per_m": -0.2, "outer_atoms_move_out_from_slab_middle_A": {"O": -0.54}}, "ground_state": {"method": "r²SCAN", "program": "dft", "energy_above_hull_meV_per_atom": 20, "magnetic_order": "none"}, "notes_on_the_results": {"notes": ["The values leave out spin–orbit coupling, which takes the crystal's gap from 1.03 to 0.93 eV, and can move both band edges.", "The remaining notes are on the crystal's structure and ground state.", "The crystal lies 20 meV per atom above another structure of this formula, one from OQMD in space group R3.", "At its size, the gap in r²SCAN is typically 20 to 40% too narrow, by our tests, and can be under half the real one."]}, "run_times": {"this_property": ["The learned potential PET-OMat, first guess at the structure, which DFT may not use (20 atoms): 12 s on 4 vCPUs (AMD EPYC).", "The learned potential PET-OMat, screening and relaxations of candidate slabs, 4 runs (at most 128 atoms): from 1.8 min (1 face) to 13 min (15 faces) on 16 vCPUs, summing to 21 min.", "r²SCAN relaxation in a fixed cell, 8 runs (cell with vacuum): from 24 s (40 atoms, 6 k-points, 9 steps) to 93 s (60 atoms, 12 k-points, 12 steps) on 16 vCPUs (AMD EPYC), summing to 6.7 min.", "r²SCAN single point, 12 runs: from 8 s (20 atoms, 120 k-points) to 58 s (60 atoms, 20 k-points, cell with vacuum) on 16 vCPUs (AMD EPYC), summing to 5.9 min.", "r²SCAN single point, 5 runs: from 13 s (20 atoms, 48 k-points) to 42 s (40 atoms, 6 k-points, cell with vacuum) on 4 vCPUs (AMD EPYC), summing to 2.1 min.", "r²SCAN single point with band energies, 4 runs (60 atoms, cell with vacuum): from 60 s (12 k-points, bands at 16 k-points) to 1.8 min (25 k-points, bands at 29 k-points) on 16 vCPUs (AMD EPYC), summing to 5.3 min.", "r²SCAN single point with band energies, 2 runs (20 atoms, bands at 1 k-point): 10 s (24 k-points) and 13 s (60 k-points) on 4 vCPUs (AMD EPYC).", "HSE06 single point with band energies (20 atoms, 60 k-points, bands at 7 k-points): 44 s on 16 vCPUs (AMD EPYC).", "HSE06 single point, 3 runs (40 atoms, cell with vacuum): from 43 s (4 k-points) to 1.9 min (6 k-points) on 16 vCPUs (AMD EPYC), summing to 4.2 min.", "Together these used 12 vCPU-hours.", "These runs were for 4 cuts of its faces together."]}}